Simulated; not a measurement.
{"formula": "YSc2Zr2", "space_group": "P4/mbm", "property": "electric field gradients and quadrupole couplings", "method": {"name": "r²SCAN", "program": "dft", "known_error": "In our tests on 74 crystals, none a known magnet or with a U, 83 quadrupole couplings lay typically 10% from the measured ones, but small ones can be far off, and in four salts with nearly degenerate d orbitals Fe's Mössbauer splittings were mostly 1.6 to 3 times too large."}, "notes": ["The gradients are for atoms at rest. Vzz is the tensor's principal value of largest size. A coupling is the size of eQVzz/h, for the isotope's tabulated quadrupole moment Q (Stone, IAEA, INDC(NDS)-0833, 2021).", "The gradients are those of the magnetic state, whose order, uneven filling of the orbitals or slight distortion can give a site a gradient or an asymmetry that the structure's symmetry forbids. Where it makes a site's atoms differ, the largest is given. An NQR line leaves out the hyperfine field of that order, which would split it."], "caution": "Some of these results are doubtful; see the notes after them.", "structure": {"cell": {"a": 8.664, "c": 3.44}, "sites": [["Y", "2a", 0, 0, 0], ["Sc", "4h", 0.1721, 0.6721, 0.5], ["Zr", "4g", 0.3775, 0.8775, 0]], "relaxed_in": "r²SCAN", "starting_structure": "a calculated one from the Alexandria database"}, "values": {"sites": {"Y": {"Vzz_1e21_V_per_m2": 7.1, "asymmetry": 0.0}, "Sc": {"Vzz_1e21_V_per_m2": -2.3, "asymmetry": 0.42, "Vzz_axis": "along c", "isotope": "45Sc", "quadrupole_coupling_size_MHz": 12.2, "highest_NQR_line_MHz": 2.58}, "Zr": {"Vzz_1e21_V_per_m2": -5.48, "asymmetry": 0.68, "isotope": "91Zr", "quadrupole_coupling_size_MHz": 23.3, "highest_NQR_line_MHz": 6.51}}}, "ground_state": {"method": "r²SCAN", "program": "dft", "energy_above_hull_meV_per_atom": 106, "magnetic_order": "antiferromagnetic"}, "notes_on_the_results": {"notes": ["At Y and Zr, a coarser mesh of k-points may change the gradient by up to a quarter, or by 0.04 × 10²¹ V/m² where it is small.", "The remaining notes are on the crystal's structure and ground state.", "DFT often gives a metal weak moments that the real one lacks, so this one's may not be real."]}, "run_times": {"this_property": ["r²SCAN single point with electric field gradients, 2 runs (10 atoms, spin-polarised): 90 s (720 k-points) and 2.2 min (1,536 k-points) on 16 vCPUs (Intel Xeon)."]}}